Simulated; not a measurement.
{"formula": "C32H28Br2CuN4", "space_group": "P-1", "property": "Bader charges", "method": {"name": "r²SCAN+rVV10, with Bader's analysis of the density", "program": "our DFT code", "known_error": "In our tests on over 100 crystals, our DFT code's and VASP's mean charges of an element differed by 0.01 e in the median, and by about 0.3 e at most, in perchlorates, where our DFT code's match a calculation with all the electrons."}, "notes": ["Sites are numbered by element in the order of the structure's list, and are given only where an element's atoms differ by 0.05 e or more.", "A Bader charge is not an oxidation state: in a salt it's usually smaller, and in an alloy it also counts how the atoms share the space.", "Our own script averages the atoms' charges, and gives any maximum of the density on a bond between two like atoms of a non-metal or metalloid to those atoms.", "The remaining notes are on the crystal's structure and ground state.", "r²SCAN binds monovalent Cu in halides too weakly against divalent Cu and the metal, by 0.3 to 0.5 eV for each Cu atom in our tests against measurement. So it makes the real CuCl, CuBr and CuI unstable, and halides with less Cu too stable.", "Without a U, the gap in r²SCAN+rVV10 of a compound with moments on an open d shell can be several times too narrow.", "r²SCAN+rVV10 can choose the wrong magnetic order, or give one to a crystal that really has none."], "caution": "The crystal's structure or ground state is in some doubt; see the notes after the results.", "values": {"mean_charges_e": {"N": -1.32, "H": 0.06, "Cu": 0.95, "C": 0.12, "Br": -0.58}, "charges_of_unlike_sites_e": {"H1": 0.02, "H2": 0.06, "H3": 0.05, "H4": 0.05, "H5": 0.04, "H6": 0.05, "H7": 0.03, "H8": 0.07, "H9": 0.1, "H10": 0.07, "H11": 0.06, "H12": 0.15, "H13": 0.05, "H14": 0.09, "C1": 0.0, "C2": -0.05, "C3": -0.04, "C4": 0.45, "C5": -0.05, "C6": -0.03, "C7": -0.04, "C8": -0.04, "C9": -0.03, "C10": 0.31, "C11": -0.05, "C12": 0.41, "C13": 1.08, "C14": -0.04, "C15": 0.01, "C16": -0.04}, "mean_basin_volumes_Å3": {"N": 11.3, "H": 6.4, "Cu": 12.4, "C": 10.7, "Br": 38.5}}, "structure": {"cell": {"a": 6.058, "b": 7.329, "c": 15.351, "alpha": 101.73, "beta": 96.97, "gamma": 94.05}, "sites": [["N", "2i", 0.1957, 0.1962, 0.0845], ["N", "2i", 0.4789, 0.4098, 0.1362], ["H", "2i", 0.0193, 0.9188, 0.5742], ["H", "2i", 0.1121, 0.6463, 0.2941], ["H", "2i", 0.1569, 0.3779, 0.527], ["H", "2i", 0.1874, 0.4914, 0.8142], ["H", "2i", 0.2027, 0.8366, 0.4484], ["H", "2i", 0.2495, 0.2268, 0.3451], ["H", "2i", 0.2412, 0.8745, 0.8894], ["H", "2i", 0.2501, 0.5731, 0.6799], ["H", "2i", 0.2676, 0.5003, 0.9293], ["H", "2i", 0.3569, 0.3217, 0.8467], ["H", "2i", 0.4001, 0.045, 0.6517], ["H", "2i", 0.4322, 0.2628, -0.0006], ["H", "2i", 0.4332, 0.1729, 0.4618], ["H", "2i", 0.5099, 0.0202, 0.8093], ["Cu", "1a", 0, 0, 0], ["C", "2i", 0.0231, 0.1867, 0.2225], ["C", "2i", 0.0692, 0.908, 0.6431], ["C", "2i", 0.0823, 0.1744, 0.312], ["C", "2i", 0.186, 0.2652, 0.1743], ["C", "2i", 0.1916, 0.8852, 0.8202], ["C", "2i", 0.2708, 0.6393, 0.3338], ["C", "2i", 0.2826, 0.9786, 0.6863], ["C", "2i", 0.3229, 0.7471, 0.4204], ["C", "2i", 0.3166, 0.371, 0.5662], ["C", "2i", 0.3217, 0.4675, 0.8633], ["C", "2i", 0.3438, 0.9658, 0.775], ["C", "2i", 0.3626, 0.4021, 0.2072], ["C", "2i", 0.3728, 0.2858, 0.0639], ["C", "2i", 0.3683, 0.4804, 0.6526], ["C", "2i", 0.4244, 0.5231, 0.2967], ["C", "2i", 0.4712, 0.2576, 0.5294], ["Br", "2i", 0.1557, 0.7624, 0.0759]], "relaxed_in": "r²SCAN+rVV10", "starting_structure": "a measured one from the Crystallography Open Database"}, "ground_state": {"method": "r²SCAN+rVV10", "program": "our DFT code", "energy_above_hull_meV_per_atom": 183, "magnetic_order": "ferromagnetic", "kind_of_order_is_decided_in_this_method": false}, "notes_on_the_results": {"notes": ["The remaining notes are on the crystal's structure and ground state.", "The magnetic order is undecided, since the lowest states are too close to rank with confidence."]}, "run_times": {"this_property": ["Our DFT code, r²SCAN+rVV10 single point with Bader charges (67 atoms, 64 k-points, spin-polarised): 94 s on 16 vCPUs (AMD EPYC)."]}}